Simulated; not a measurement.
{"formula": "MgMnInO4", "space_group": "P4_122", "property": "lattice thermal conductivity", "of": {"temperature_K": 300}, "method": {"name": "the phonons' Boltzmann equation with three-phonon, four-phonon and isotope scattering but none by spins, and wave-like tunnelling between branches, on forces from r²SCAN+U", "program": "The DFT code, phono3py 4.13 and FourPhonon 1.3, with our own scripts for the force constants", "known_error": "In our test of r²SCAN near 300 K on 44 crystals that are bonded in three dimensions, it lay typically 13% above single crystals' measured values and 50% above polycrystals', and one in ten was off by a factor of 2. None of those was a metal or a magnet, or held hydrogen."}, "notes": ["The conductivity is a mean over directions, for the perfect lattice as it is at 0 K, whether or not that survives to this temperature.", "The force constants were fitted to the forces in 26 randomly displaced supercells, with Born charges found by perturbation theory with PBEsol+U, on the crystal as relaxed in that, with a U of 3.9 eV on Mn.", "The forces are those of the antiferromagnetic state that was calculated, at 0 K. Heat that the spins carry is left out, and so is their scattering of phonons. That scattering would lower the lattice's part, above all where the spins are disordered. In our test at 300 K, MnF₂, MnO and MnTe, and NiO and Fe₂O₃ with a U, came out at 0.7 to 1.4 times their measured conductivities, but Cr₂O₃ at 3.4 times.", "The strongest bonds set the cubic forces' share, which says little of a loosely held atom.", "The carriers' medians are weighted by the heat that each mode carries, and that of the free path needn't be the product of the other two. These medians follow whichever modes still carry the heat, so more scattering can raise them.", "Branches are counted from the lowest at each wavevector.", "The phonons' mesh has 245 wavevectors, and a listed mode's share of the heat is that of all its equivalent wavevectors together. The modes nearest Γ also stand for the longer waves that the mesh misses, so their shares, and those of the lowest frequencies, depend on the mesh.", "Tunnelling between branches is in the conductivity, and is left out of the shares of the heat and of the medians.", "The crystal is taken as perfectly ordered, and any mixing of its elements on one kind of site, as in a solid solution, would usually lower the conductivity, and greatly if their masses differ widely.", "An element's sites are numbered in the order in which the structure lists them.", "The heat capacity and the diffusivity too are the vibrations' alone.", "Wavevectors q are in the reciprocal axes of the conventional cell.", "The remaining notes are on the crystal's structure and ground state.", "In our tests on oxides, the gap in r²SCAN with a U missed measured ones by 0.5 eV on average, and was about as often too wide as too narrow.", "r²SCAN+U can choose the wrong magnetic order, or give one to a crystal that really has none."], "structure": {"cell": {"a": 6.05, "c": 9.06}, "sites": [["Mg", "4c", 0.243, 0.243, 0.375], ["Mn", "4a", 0, 0.2422, 0], ["In", "4b", 0.5, 0.2405, 0], ["O", "8d", 0.0185, 0.2301, 0.7551], ["O", "8d", 0.2325, 0.4773, -0.0023]], "relaxed_in": "r²SCAN+U (U = 1.7 eV on Mn)", "starting_structure": "a calculated one from the Open Quantum Materials Database"}, "values": {"conductivity_W_per_m_K": 12, "conductivity_by_axis_W_per_m_K": {"a": 12, "b": 12, "c": 11}, "isotopically_pure_conductivity_W_per_m_K": 12, "conductivity_in_100_nm_grains_W_per_m_K": 5.2, "conductivity_by_axis_within_one_100_nm_grain_W_per_m_K": {"a": 5.5, "b": 5.5, "c": 4.4}, "frequency_below_which_heat_is_carried_in_100_nm_grains_cm-1": {"50%": 75, "90%": 197}, "percent_of_heat_by_the_lowest_three_branches_in_100_nm_grains": 64, "lattice_thermal_diffusivity_mm2_per_s": 4.4, "isochoric_heat_capacity_MJ_per_m3_K": 2.7, "heat_carriers": {"median_free_path_nm": 170, "median_speed_km_per_s": 3.5, "median_lifetime_ps": 36, "percent_of_heat_capacity_that_carries_half_the_heat": 0.3}, "frequency_below_which_heat_is_carried_cm-1": {"50%": 55, "90%": 118}, "percent_of_heat_by_frequency_cm-1": {"0 to 40": 26, "40 to 60": 31, "60 to 80": 21, "80 to 100": 9, "100 to 120": 3, "120 to 140": 2, "140 to 160": 1, "160 to 180": 1, "over 180": 5}, "percent_of_heat_by_branch": {"1": 24, "2": 36, "3": 24, "4": 3, "5": 2, "6": 1, "7 to 84": 11}, "modes_that_carry_the_most_heat": [{"branch": 2, "at": "q = (1/7, 0, 0)", "equivalent_wavevectors": 4, "frequency_cm-1": 30, "speed_km_per_s": 3.7, "lifetime_ps": 190, "percent_of_heat": 8.8}, {"branch": 3, "at": "q = (1/7, 0, 0)", "equivalent_wavevectors": 4, "frequency_cm-1": 56, "speed_km_per_s": 6.8, "lifetime_ps": 56, "percent_of_heat": 8.8}, {"branch": 3, "at": "q = (1/7, 0, 1/5)", "equivalent_wavevectors": 8, "frequency_cm-1": 73, "speed_km_per_s": 6.3, "lifetime_ps": 28, "percent_of_heat": 6.2}, {"branch": 2, "at": "q = (1/7, 1/7, 1/5)", "equivalent_wavevectors": 8, "frequency_cm-1": 54, "speed_km_per_s": 3.9, "lifetime_ps": 66, "percent_of_heat": 5.1}, {"branch": 2, "at": "q = (0, 0, 1/5)", "equivalent_wavevectors": 2, "frequency_cm-1": 28, "speed_km_per_s": 3.7, "lifetime_ps": 220, "percent_of_heat": 4.8}, {"branch": 1, "at": "q = (0, 0, 1/5)", "equivalent_wavevectors": 2, "frequency_cm-1": 27, "speed_km_per_s": 3.7, "lifetime_ps": 220, "percent_of_heat": 4.8}, {"branch": 1, "at": "q = (1/7, 0, 1/5)", "equivalent_wavevectors": 8, "frequency_cm-1": 35, "speed_km_per_s": 3.2, "lifetime_ps": 60, "percent_of_heat": 3.6}, {"branch": 1, "at": "q = (1/7, 1/7, 0)", "equivalent_wavevectors": 4, "frequency_cm-1": 41, "speed_km_per_s": 3.5, "lifetime_ps": 92, "percent_of_heat": 3.3}], "heat_capacity_weighted_anharmonic_linewidth_percent_of_frequency": 1.6, "cubic_forces_at_classical_thermal_displacements_percent_of_harmonic": 16, "four_phonon_percent_of_heat_carrying_phonons_scattering": 3, "tunnelling_percent_of_conductivity": 5}, "ground_state": {"method": "r²SCAN+U", "program": "dft", "energy_above_hull_meV_per_atom": 62, "magnetic_order": "antiferromagnetic"}, "notes_on_the_results": {"notes": ["The conductivity would be 3% higher without four-phonon scattering, and unchanged in the relaxation-time approximation.", "Our own correction for the longest sound waves, which phono3py's mesh samples poorly, gives 21% of the conductivity.", "The grains' walls are taken to scatter every phonon. The conductivity in grains includes 0.55 W/(m K) of tunnelling, which was calculated again with the walls' scattering added to the modes' widths. The values by axis within one grain include tunnelling.", "Tunnelling isn't calculated again for the mean values without four-phonon scattering and with one isotope of each element, but is held at 0.55 W/(m K).", "By the fitted force constants, the lowest optical mode at Γ is 94 cm⁻¹, with 67% of its kinetic energy on In, 18% on Mn and 15% on O; and the lowest mode of the waves that double the cell, at Z, is 64 cm⁻¹, moving the atoms mostly perpendicular to c, with 52% of its kinetic energy on In, 22% on O (12% on O2 and 11% on O1) and 18% on Mn. A mode can be low because its atoms are heavy, so these shares needn't show which atom is held most loosely.", "A separate calculation of its harmonic spectrum, by frozen waves, found no imaginary mode at its own wavevectors."]}, "run_times": {"this_property": ["Drawing of randomly displaced supercells: 5 s on 4 vCPUs (AMD EPYC).", "r²SCAN+U single point, 30 runs (spin-polarised): from 58 s (168 atoms, 4 k-points) to 23 min (280 atoms, 2×2×2 k-mesh) on 16 vCPUs, summing to 2.3 h.", "PBEsol+U single point, 3 runs (56 atoms, spin-polarised): from 14 s (3×3×3 k-mesh) to 20 s (54 k-points) on 16 vCPUs, summing to 50 s.", "PBEsol+U search for the lowest filling of the orbitals (56 atoms, 4 k-points, spin-polarised, light settings): 18 s on 4 vCPUs (AMD EPYC).", "PBEsol+U relaxation (56 atoms, 3×3×3 k-mesh, spin-polarised, 6 steps): 29 s on 16 vCPUs (AMD EPYC).", "PBEsol+U single point with band energies, 3 runs (56 atoms, 54 k-points, spin-polarised): from 25 s (bands at 9 k-points) to 3.1 min (bands at 53 k-points) on 16 vCPUs, summing to 4.6 min.", "PBEsol+U DFPT permittivity and Born charges with their ground state (56 atoms, 36 k-points, further k-points of its own for the field's response, spin-polarised): 71 s on 16 vCPUs (AMD EPYC).", "phono3py and FourPhonon, phonon Boltzmann transport with three-phonon scattering and randomly sampled four-phonon processes, after a fit of force constants to given forces (28 atoms, 245 three-phonon q-points): 5.2 min on 16 vCPUs (AMD EPYC).", "Together these used 40 vCPU-hours."]}}